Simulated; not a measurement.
{"formula": "RaSr2MgSi2O8", "space_group": "P-3m1", "property": "electric field gradients and quadrupole couplings", "method": {"name": "r²SCAN", "program": "dft", "known_error": "In our tests on 74 crystals, 83 quadrupole couplings of various elements lay typically 10% from the measured ones, and within 25% four times in five, though small ones can be far off."}, "notes": ["The gradients are for atoms at rest. Vzz is the tensor's principal value of largest size. A coupling is the size of eQVzz/h, for the isotope's tabulated quadrupole moment Q (Stone, IAEA, INDC(NDS)-0833, 2021). A site's number counts its element's sites in the structure's order.", "We haven't compared a gradient at Ra with measurement, so the known error doesn't cover it.", "The values leave out spin–orbit coupling.", "The remaining notes are on the crystal's structure and ground state.", "Nearly all the compounds of Ra from which the hull is built are copies of like elements' compounds, so a missing competing phase is likelier than usual.", "The gap in r²SCAN is typically 20 to 30% too narrow, by our tests."], "structure": {"cell": {"a": 5.525, "c": 7.075}, "sites": [["Ra", "1a", 0, 0, 0], ["Sr", "2d", "1/3", "2/3", 0.3364], ["Mg", "1b", 0, 0, 0.5], ["Si", "2d", "1/3", "2/3", 0.7667], ["O", "2d", "1/3", "2/3", 0.9936], ["O", "6i", 0.176, 0.824, 0.6735]], "relaxed_in": "r²SCAN", "starting_structure": "a guess, made by putting other elements into another crystal's structure, with its cell estimated from like compounds, by learned potentials and a fit to DFT's volumes"}, "values": {"sites": {"Ra": {"Vzz_1e21_V_per_m2": -29.1, "asymmetry": 0.0}, "Sr": {"Vzz_1e21_V_per_m2": -3.18, "asymmetry": 0.0, "isotope": "87Sr", "quadrupole_coupling_size_MHz": 23.5, "highest_NQR_line_MHz": 3.91}, "Mg": {"Vzz_1e21_V_per_m2": -0.035, "asymmetry": 0.0, "Vzz_axis": "along c", "isotope": "25Mg", "quadrupole_coupling_size_MHz": 0.168, "highest_NQR_line_MHz": 0.05}, "Si": {"Vzz_1e21_V_per_m2": -2.6, "asymmetry": 0.0}, "O1": {"Vzz_1e21_V_per_m2": 4.12, "asymmetry": 0.0, "isotope": "17O", "quadrupole_coupling_size_MHz": 2.55, "highest_NQR_line_MHz": 0.764}, "O2": {"Vzz_1e21_V_per_m2": 4.26, "asymmetry": 0.27, "isotope": "17O", "quadrupole_coupling_size_MHz": 2.64, "highest_NQR_line_MHz": 0.78}}}, "ground_state": {"method": "r²SCAN", "program": "dft", "energy_above_hull_meV_per_atom": 0, "magnetic_order": "none"}, "run_times": {"this_property": ["r²SCAN single point with electric field gradients (14 atoms, 288 k-points): 20 s on 4 vCPUs (Intel Xeon)."]}}